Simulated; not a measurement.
{"material": "amorphous Hf₉₃Ti₇ oxide", "nominal_atomic_percent": {"Hf": 31.0, "O": 66.67, "Ti": 2.33}, "how_its_cells_were_made": "The learned potential PET-MAD-S 1.6 cooled 6 melts of about 100 atoms (starting temperature 4300 to 4500 K) at 95 to 280 K/ps, with its pressure corrected to DFT's, to 45% of their starting temperature, and then to 300 K in a few ps. VASP, in r²SCAN+rVV10 without spin, then relaxed each glass's atoms and volume at 0 K. Springs kept the hot anions from pairing. So fast a quench leaves more disorder than a real glass has, and the composition may really crystallise or unmix.", "cell": "Number 4 of 6. One cell's values scatter about the glass's.", "atoms_in_the_cell": {"Hf": 31, "O": 66, "Ti": 2}, "structure": {"method": "A learned potential's quench, last relaxed in r²SCAN+rVV10 by our DFT code.", "cubic_cell_side_angstrom": 10.699, "positions_angstrom": {"Hf": [[0.01, 0.48, 10.64], [3.08, 1.03, 4.99], [5.38, 4.6, 8.26], [9.42, 6.32, 5.74], [9.04, 9.68, 7.42], [2.16, 2.78, 8.36], [3.79, 4.84, 5.6], [4.32, 3.18, 0.08], [0.14, 6.16, 2.12], [0.13, 7.95, 9.56], [3.51, 5.34, 2.38], [6.25, 0.29, 0.86], [7.66, 0.33, 4.84], [5.22, 10.39, 7.73], [8.61, 2.37, 2.09], [5.21, 9.25, 3.33], [7.67, 5.81, 3.02], [5.29, 7.37, 0.56], [5.4, 2.77, 3.49], [7.45, 7.09, 8.43], [1.87, 10.32, 7.86], [7.45, 3.79, 5.77], [3.25, 10.23, 0.07], [1.7, 2.53, 1.82], [9.33, 4.34, 8.33], [2.19, 7.74, 4.7], [7.85, 1.53, 8.97], [1.38, 5.79, 7.42], [3.94, 7.37, 8.15], [8.59, 9.04, 1.66], [6.21, 7.56, 5.53]], "O": [[6.25, 3.69, 9.95], [8.74, 3.15, 9.92], [7.45, 3.76, 3.62], [8.15, 2.75, 7.43], [8.48, 5.78, 9.79], [5.2, 6.26, 6.67], [1.84, 7.23, 8.69], [3.75, 3.15, 2.12], [10.07, 9.79, 2.96], [5.74, 6.48, 9.34], [7.38, 5.84, 5.11], [8.82, 4.39, 1.61], [2.89, 6.7, 6.39], [1.37, 1.53, 3.65], [4.47, 1.17, 0.52], [6.27, 0.41, 9.5], [1.46, 4.57, 2.11], [1.79, 0.54, 1.07], [8.8, 8.39, 8.99], [2.71, 5.75, 4.19], [0.61, 4.11, 8.54], [6.65, 1.96, 4.98], [4.55, 0.74, 6.31], [2.35, 2.97, 10.54], [10.48, 2.13, 1.24], [3.59, 0.26, 8.96], [3.51, 5.34, 8.36], [9.47, 4.4, 6.19], [9.61, 5.82, 3.81], [2.0, 1.32, 6.76], [5.07, 4.81, 3.67], [4.25, 8.2, 4.72], [6.64, 5.79, 1.21], [5.94, 8.43, 7.67], [7.36, 0.21, 7.14], [4.23, 7.25, 2.22], [4.01, 8.35, 10.0], [9.52, 10.43, 5.56], [1.67, 9.88, 4.85], [9.39, 0.36, 8.9], [6.65, 7.62, 3.46], [0.59, 6.93, 5.7], [6.34, 9.57, 5.13], [10.06, 6.31, 7.86], [7.44, 5.21, 7.61], [7.12, 10.29, 2.79], [10.03, 9.3, 0.33], [3.43, 9.16, 7.28], [1.03, 1.24, 9.06], [9.14, 1.45, 3.74], [4.76, 9.57, 1.37], [6.5, 2.2, 1.77], [0.24, 9.18, 7.58], [4.19, 2.94, 8.71], [8.92, 7.17, 1.93], [6.92, 8.74, 0.52], [1.46, 9.58, 9.85], [5.54, 3.83, 6.4], [2.24, 4.05, 6.6], [8.35, 0.76, 0.65], [0.3, 6.6, 0.22], [1.32, 7.48, 2.9], [4.51, 0.52, 3.57], [4.19, 5.22, 0.48], [8.16, 7.87, 6.49], [3.72, 2.88, 4.71]], "Ti": [[7.67, 4.64, 0.16], [0.11, 0.12, 4.14]]}}, "density": {"method": "The volume that VASP's r²SCAN+rVV10 gave after the learned potential's quench.", "known_error": "It was 4% from the measured density (root mean square) in 45 oxide glasses and dense films.", "g_per_cm3": 9.06}, "thermal_conductivity": {"method": "Calculated by the harmonic theory of Allen and Feldman, in r²SCAN+rVV10 without spin, by our plane-wave PAW DFT code. That relaxed the cell's atoms again at its volume, to 0.003 eV/Å, and found its force constants by perturbation theory, at 500 eV and Γ. They were interpolated to 4×4×4 wavevectors, with the long-ranged forces of the Born charges. A mode's diffusivity sums its couplings to the others by the heat flux, and we gave that sum's delta function a Gaussian's standard deviation of 1.2 meV, which is four spacings of the lower half of the modes. The modes have Bose–Einstein statistics, and the structure is frozen at every temperature. Anharmonicity, the long free paths of sound waves, any electrons' heat and a film's interfaces are left out.", "known_error": "It usually reads low, and it failed its check on films. For about 55 bulk oxide glasses at room temperature, it gave a median 0.8 of the measured value, and 0.65 to 1.1 for eight in ten. About a quarter of those were measured as diffusivities, which we multiplied by our own heat capacities. For 19 oxide and nitride films the median was 0.8 too, but that range was 0.5 to 1.6, and it predicted the changes between one laboratory's films no better than assuming none. In–Zn and In–Ga–Zn oxides read 0.45 to 0.75, and no oxide of Hf or Zr could be checked. Other temperatures are nearly unchecked, and the cold values can be much lower still, as Si₃N₄'s was at 100 K.", "at_300_k_w_per_m_k": 0.826, "along_x_y_and_z_at_300_k_w_per_m_k": [0.851, 0.804, 0.825], "by_temperature_w_per_m_k": {"100 K": 0.393, "150 K": 0.549, "200 K": 0.671, "250 K": 0.761, "300 K": 0.826, "400 K": 0.908, "500 K": 0.954, "600 K": 0.981}}, "dielectric_response": {"method": "Perturbation theory in r²SCAN+rVV10 by our DFT code, on a shifted 2×2×2 mesh, with the ions' part from the harmonic modes at Γ. One soft mode can dominate that part in a cell.", "known_error": "These weren't themselves checked against measurements. In 356 oxide cells both constants were a median 2% above those of a method in VASP, whose static constant erred by about 25% against measured oxides. That one was 1.6 to 1.8 times too high for five of nine films with much La or Zr, and only 0.4 to 0.6 of the four highest measured constants, those of Nb₂O₅, SrTa₂O₆, LaLuO₃ and a bismuth borate.", "electronic_dielectric_constant": 4.4, "static_dielectric_constant": 18.9, "mean_born_charges_e": {"Hf": 4.97, "O": -2.47, "Ti": 4.59}}, "notes_on_the_results": {"remarks": ["1 of the 6 melts showed Bragg peaks at first, and ended amorphous only when cooled again, faster."]}, "run_times": ["r²SCAN+rVV10 relaxation, perturbation theory with a field and Allen–Feldman sums in our DFT code (99 atoms): 672 s on 16 vCPUs (AMD EPYC)."]}